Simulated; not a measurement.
{"formula": "CuInTe2", "space_group": "I-42d", "property": "the elastic constants, and the bulk, shear and Young's moduli, in HSE06+D3", "method": {"name": "small strains in HSE06, starting from the crystal as relaxed in HSE06+D3", "program": "dft", "run_in": "HSE06+D3", "as_run": ["The DFT code strained the relaxed crystal in HSE06+D3. Its stresses are corrected for a coarse k-mesh by runs of r²SCAN+rVV10."], "in_general": "The crystal is relaxed in HSE06, with D3 dispersion if its ground state is in HSE06+D3 or has layers, chains or molecules, and strained slightly along each independent direction, in its magnetic order. Each cell's atoms are relaxed on a coarse k-mesh, and r²SCAN's change of stress on a fine one corrects for that, except in magnetic, correlated or nearly gapless insulators. The moduli are Hill's means at 0 K. The DFT code relaxes the crystal and each strained cell's atoms, and gives the stresses. Our own scripts combine them and fit the constants."}, "notes": ["The DFT code strained the relaxed crystal in HSE06+D3. Its stresses are corrected for a coarse k-mesh by runs of r²SCAN+rVV10."], "values": {"bulk_modulus_in_HSE06+D3_in_GPa": 55, "shear_modulus_in_HSE06+D3_in_GPa": 22, "Young's_modulus_in_HSE06+D3_in_GPa": 58}, "structure": {"cell": {"a": 6.137, "c": 12.307}, "sites": [["Cu", "4a", 0, 0, 0], ["In", "4b", 0, 0, 0.5], ["Te", "8d", 0.2201, 0.25, 0.125]], "relaxed_in": "HSE06+D3", "starting_structure": "a measured one from the Crystallography Open Database"}, "notes_on_the_results": {"notes": ["Elastic constants in GPa (atoms relaxed under strains of about 1%, x along a and y in the plane of a and b): C₁₁ = 72.6, C₁₂ = 46.4, C₁₃ = 46.0, C₃₃ = 72.7, C₄₄ = 30.5, C₆₆ = 30.7.", "A polycrystal, by Hill's mean: bulk modulus 55.0 GPa, shear modulus 21.9 GPa, Young's modulus 57.9 GPa, Poisson's ratio 0.32.", "Held at the hybrid's lattice and not its own, and with its atoms relaxed, r²SCAN+rVV10 gives a bulk modulus of 59.8 GPa and a shear modulus of 21.6 GPa."]}, "run_times": {"this_calculation": ["r²SCAN+rVV10 relaxation in a fixed cell for the elastic constants, 5 runs (8 atoms, 245 k-points): from 56 s (4 steps) to 1.9 min (6 steps) on 16 vCPUs, summing to 7.0 min.", "HSE06+D3 relaxation in a fixed cell for the elastic constants, 4 runs (8 atoms, 32 k-points): from 88 s (4 steps) to 3.0 min (3 steps) on 16 vCPUs (Intel Xeon), summing to 8.7 min.", "r²SCAN+rVV10 single point for the elastic constants, 6 runs (8 atoms): from 17 s (32 k-points) to 33 s (245 k-points) on 4 vCPUs (Intel Xeon), summing to 2.2 min.", "r²SCAN+rVV10 single point for the elastic constants, 2 runs (8 atoms, 245 k-points): 14 to 38 s each on 16 vCPUs (Intel Xeon).", "Together these used 4.6 vCPU-hours."]}}